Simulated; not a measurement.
{"formula": "Cd4OS3", "space_group": "Pmn2_1", "property": "point defect", "of": {"defect": "F on S's site", "site": ["S", "4b", 0.2465, 0.3294, 0.1117]}, "method": {"name": "r²SCAN supercell at one k-point, searched from several starting structures in PBEsol, corrected for its size, and set against HSE06's band edges", "program": "VASP 6.6.1, with our DFT code for the band edges and the permittivity, and pydefect 0.10.1 for the correction"}, "notes": ["Only the nearest neighbours are listed, so longer bonds may be left out.", "The remaining notes are on the crystal's structure and ground state.", "The gap of an oxide of Zn, Cd, In or tetravalent Sn in r²SCAN is often half the real one."], "caution": "Some of these results are doubtful; see the notes after them.", "structure": {"cell": {"a": 8.03, "b": 6.96, "c": 6.507}, "sites": [["Cd", "2a", 0, 0.1262, 0], ["Cd", "2a", 0, 0.8214, 0.4485], ["Cd", "4b", 0.2285, 0.6793, 0.0023], ["O", "2a", 0, 0.8263, 0.1096], ["S", "2a", 0, 0.1543, 0.6091], ["S", "4b", 0.2465, 0.3294, 0.1117]], "relaxed_in": "r²SCAN", "starting_structure": "a calculated one from the Alexandria database"}, "values": {"host_band_gap_eV": 1.77, "stable_charges": [1, 0], "transition_levels": [{"charges": "+1/0", "above_valence_band_eV": 1.75, "below_conduction_band_eV": 0.02, "kind": "shallow donor"}], "formation_energy_with_fermi_level_at_valence_band_top_eV": {"+1": -1.04, "0": 0.71}, "formation_energy_with_fermi_level_in_mid_gap_eV": -0.16, "growth_for_these_energies": {"favours_the_defect": "most", "chemical_potentials_from_elements_at_0_K_eV": {"F": -3.75, "S": -1.62}, "in_equilibrium_with": ["the phases into which the crystal would decompose, in its place", "elemental Cd", "solid CdO from the Materials Project", "solid CdS from the Materials Project", "solid Cd₄OF₆ from the Materials Project"]}}, "ground_state": {"method": "r²SCAN", "program": "our DFT code", "energy_above_hull_meV_per_atom": 37, "magnetic_order": "none"}, "notes_on_the_results": {"notes": ["Charges from +1 to −1 were calculated, in a supercell of 48 atoms whose images lie 9.5 Å apart. There, at one mean-value k-point, away from Γ, VASP relaxed 13 defect structures with PBEsol, and then, with r²SCAN, the best at each charge that the defect held. A relaxation stops, often at its first step in the second functional, once it is predicted to gain under 4 meV more in the first or 8 meV in the second, and that gain is counted. One that runs out of steps may have up to 50 meV left. The size correction (after Kumagai and Oba) uses a static permittivity of 9.5 to 10.3 by axis. Of two sites it is on the one that is lowest at a charge of +1, by 0.03 eV in PBEsol. Its other charges were started only there, and on another site its levels may differ.", "Aligned by the mean electrostatic potential, HSE06's valence-band top lies 0.43 eV below r²SCAN's, and its conduction-band bottom 0.21 eV above r²SCAN's, whose gap is 1.13 eV with the supercell's settings. Unless it is said below, a deep level stays put while those edges move, so its depth changes by that edge's shift.", "The level (+1/0) is shallow: no deeper state of its electron was found by a search that began in PBEsol, and a hydrogen-like model with a calculated band mass of 0.15 free-electron masses binds it by roughly 0.022 eV.", "At a charge of +1, it has 3 Cd at 2.35 to 2.41 Å, where S had 4 Cd at 2.52 to 2.55 Å (of which 1 Cd is now 3.18 Å away), and lies 0.3 Å off the site.", "These energies put the crystal 37 meV per atom above its competing phases of other formulas, so it is taken as level with them, which narrows the chemical potentials' range or fixes them.", "With the Fermi level at the valence-band top, the formation energy is 3.33 eV at a charge of −1. By these runs that charge is never stable, and in a larger cell the defect may not keep it.", "F₂ and O₂ are taken as no richer than at 1000 K and 1 bar, and all else is at 0 K. With the Fermi level less than 1.04 eV above the valence-band top its energy is below zero, so it would form until it had pushed the Fermi level back."], "on_the_method": {"known_error": "Twenty donors' levels were 0.15 eV from measured ones on average, but the seven deeper than 0.1 eV were 0.4 off and the worst 1.4; formation energies were 0.5 eV off for Schottky and Frenkel pairs, nearly all in halides, and a like calculation of neutral oxygen vacancies was 0.8 eV off."}}, "run_times": {"this_property": ["Our DFT code, r²SCAN single point (16 atoms, 36 k-points): 18 s on 4 vCPUs (AMD EPYC).", "Our DFT code, HSE06 single point (16 atoms, 54 k-points): 3.5 min on 16 vCPUs (AMD EPYC).", "Our DFT code, r²SCAN single point with band energies (16 atoms, 54 k-points, bands at 4 k-points): 21 s on 4 vCPUs (AMD EPYC).", "Our DFT code, r²SCAN DFPT Γ-point phonons, permittivity and Born charges with their ground state (16 atoms, 72 k-points, 336-point k-mesh for the density and further k-points of its own for the field's response): 6.7 min on 16 vCPUs (AMD EPYC).", "pydefect, finite-size charge corrections, 14 runs: 2 to 3 s each on 4 vCPUs (AMD EPYC), summing to 35 s.", "Its runs, timed or not, include those on the perfect crystal, and any on an element, but not those behind its hull of competing phases."]}}